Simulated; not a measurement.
{"formula": "TaTe4", "space_group": "P4/mcc", "property": "pair of antisites", "of": {"defect": "Ta and Te on each other's sites", "charge": 0}, "method": {"name": "r²SCAN+rVV10 supercell, relaxed in a fixed cell", "program": "dft", "known_error": "It wasn't checked against measurement; in seven tests a larger cell changed it by up to 0.34 eV, and may change it by more where the two atoms aren't neighbours or leave their sites."}, "notes": ["The values leave out spin–orbit coupling.", "The remaining notes are on the crystal's structure and ground state.", "A real form can lie above another if it is made at high pressure or temperature. DFT can also misrank two forms, as r²SCAN puts rutile above anatase, and hcp Co above bcc."], "structure": {"cell": {"a": 6.551, "c": 6.859}, "sites": [["Ta", "2a", 0, 0, 0.25], ["Te", "8m", 0.1419, 0.3243, 0]], "relaxed_in": "r²SCAN+rVV10", "starting_structure": "a calculated one from the Materials Project"}, "values": {"energy_to_exchange_two_nearby_atoms_eV": null}, "ground_state": {"method": "r²SCAN+rVV10", "program": "dft", "energy_above_hull_meV_per_atom": 17, "magnetic_order": "none"}, "notes_on_the_results": {"notes": ["Its energy isn't settled. The crystal itself has a lower form, into which the defect lets it relax. With both atoms back on their own sites, the supercell of 60 atoms relaxes to 17 meV per atom under the crystal, or 1.03 eV in all. There Ta has moved furthest, by 0.30 Å, and to within 0.1 Å the space group is P4/ncc. In a supercell of 60 atoms that repeats every 9.3 Å, the calculation gave 4.97 eV for the exchange of Ta–Te (2.88 Å). The swap is set against the supercell relaxed without it, which lies 1.03 eV under the undistorted crystal. A lone swap's energy in this crystal may be very different, so nothing here counts as a value. A learned potential (PET-OMat) finds the crystal itself ready to distort, as DFT does, so DFT started from the undistorted crystal. Other minima weren't looked for, and one may be lower.", "The remaining notes are on the crystal's structure and ground state.", "The crystal lies 17 meV per atom above another structure of this formula, one from the Materials Project in space group P4/ncc."]}, "run_times": {"this_property": ["The learned potential PET-OMat, relaxations of a supercell with an antisite pair (60 atoms, 1 defect position): 26 s on 16 vCPUs (AMD EPYC).", "r²SCAN+rVV10 relaxation in a fixed cell (60 atoms, 8 k-points, 15 steps): 9 s on one H100 GPU.", "r²SCAN+rVV10 relaxation in a fixed cell (60 atoms, 8 k-points, 7 steps): 1.9 min on 16 vCPUs (AMD EPYC).", "r²SCAN+rVV10 single point, 5 runs: from 8 s (10 atoms, 600 k-points) to 4.8 min (60 atoms, 100 k-points) on 16 vCPUs (AMD EPYC), summing to 11 min.", "r²SCAN+rVV10 single point (10 atoms, 48 k-points): 6 s on 4 vCPUs (AMD EPYC 9R45).", "Together these used 3.6 vCPU-hours and 9 s of an H100.", "Its runs, timed or not, include those on the perfect crystal."]}}